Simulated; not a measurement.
{"formula": "MgHf3N4", "space_group": "Pm-3m", "property": "shifts of the vibrations at Γ with pressure", "method": {"name": "harmonic modes at Γ, from force constants by perturbation theory in r²SCAN, in cells with 2% less and more volume, with the shape and atoms relaxed", "program": "The DFT code, with our own scripts for the modes and their slopes", "known_error": "In our only test on a metal, Sb, the slope was nearly twice the measured one, while in 14 insulators without moments, half of 62 measured slopes, all under 10 cm⁻¹ per GPa, were met within 0.4."}, "notes": ["A Grüneisen parameter is −d ln ν/d ln V, and a slope is that times the frequency over the bulk modulus, both at zero pressure and 0 K.", "In our tests, two codes' Grüneisen parameters differed by up to 0.15 for lines above 170 cm⁻¹, and mostly by up to 0.4 for those from 90 to 150, and none under 90 was compared. For a line near 90 cm⁻¹ that pressure softens fast, they were −5.9 and −4.4.", "In our tests on 20 non-magnetic metals in r²SCAN, 1.5 times the k-points along each axis changed the highest line's Grüneisen parameter by 3% or less in 18, and by 10 and 14% in the other two.", "The k-points can move a metal's low modes far: in our tests a denser mesh raised one by half in one metal, and made a large imaginary one real in another.", "The values leave out spin–orbit coupling."], "caution": "Some of these results are doubtful; see the notes after them.", "structure": {"cell": {"a": 4.486}, "sites": [["Mg", "1a", 0, 0, 0], ["Hf", "3c", 0, 0.5, 0.5], ["N", "1b", 0.5, 0.5, 0.5], ["N", "3d", 0.5, 0, 0]], "relaxed_in": "r²SCAN", "starting_structure": "a calculated one from the Alexandria database"}, "values": {"highest_mode_slope_cm-1_per_GPa": 3.4, "highest_mode_gruneisen_parameter": 1.59, "least_gruneisen_parameter_of_modes_from_50_cm-1": 1.36, "modes": [{"frequency_cm-1": 140, "symmetry": "T2u", "allowed_in": "neither Raman nor infrared", "gruneisen_parameter": 1.4, "slope_cm-1_per_GPa": 0.7, "kinetic_energy_and_motion": "Hf 99%"}, {"frequency_cm-1": 173, "symmetry": "T1u", "allowed_in": "infrared", "gruneisen_parameter": 1.69, "slope_cm-1_per_GPa": 1.1, "kinetic_energy_and_motion": "Hf 97%"}, {"frequency_cm-1": 300, "symmetry": "T1u", "allowed_in": "infrared", "gruneisen_parameter": 1.36, "slope_cm-1_per_GPa": 1.6, "kinetic_energy_and_motion": "Mg 83%"}, {"frequency_cm-1": 416, "symmetry": "T1u", "allowed_in": "infrared", "gruneisen_parameter": 1.69, "slope_cm-1_per_GPa": 2.7, "kinetic_energy_and_motion": "N 86%; stretches Mg–N"}, {"frequency_cm-1": 523, "symmetry": "T2u", "allowed_in": "neither Raman nor infrared", "gruneisen_parameter": 1.91, "slope_cm-1_per_GPa": 3.9, "kinetic_energy_and_motion": "N 99%; stretches Hf–N"}, {"frequency_cm-1": 526, "symmetry": "T1u", "allowed_in": "infrared", "gruneisen_parameter": 1.71, "slope_cm-1_per_GPa": 3.5, "kinetic_energy_and_motion": "N 96%; stretches Hf–N"}, {"frequency_cm-1": 545, "symmetry": "T1u", "allowed_in": "infrared", "gruneisen_parameter": 1.59, "slope_cm-1_per_GPa": 3.4, "kinetic_energy_and_motion": "N 100%; stretches Hf–N"}], "bulk_modulus_GPa": 258}, "ground_state": {"method": "r²SCAN", "program": "dft", "energy_above_hull_meV_per_atom": 0, "magnetic_order": "none"}, "notes_on_the_results": {"notes": ["If it's really a metal, free electrons largely hide the infrared lines.", "A separate calculation of its harmonic spectrum, by frozen waves, found no imaginary mode at its own wavevectors."]}, "run_times": {"this_property": ["r²SCAN relaxation in a fixed cell, 3 runs (8 atoms, 11×11×11 k-mesh, 1 step): 5 to 6 s each on 16 vCPUs (Intel Xeon), summing to 17 s.", "r²SCAN DFPT Γ-point phonons with their ground state, 3 runs (8 atoms, 11×11×11 k-mesh): 3.6 to 9.0 min each on 16 vCPUs, summing to 18 min.", "Together these used 4.9 vCPU-hours."]}}